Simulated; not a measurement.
{"formula": "Ni3Al", "space_group": "Pm-3m", "property": "relaxed structure and ground state", "method": {"name": "r²SCANh", "program": "dft", "in_general": "The crystal is relaxed with density functional theory in a plane-wave PAW code, using r²SCANh, a hybrid of r²SCAN with a tenth of exact exchange, with spin. DFT starts from a learned potential's guess (PET-MAD or PET-OMat) where that lies near the starting structure, and from the starting structure too where the guess goes far. A few collinear magnetic orders are tried wherever a moment survives, and the relaxation keeps the starting symmetry unless such an order lowers it. All this is at 0 K, for perfectly ordered crystals, without zero-point energy, spin–orbit coupling, a Hubbard U or long-range dispersion forces. Here r²SCAN relaxes each crystal first and searches its magnetic orders. r²SCANh then relaxes it again on a coarser k-mesh, and its energy is corrected to the usual mesh by the change that r²SCAN shows between the two. That leaves an error of about 2 meV per atom in an insulator, and up to 20 in a metal. Where both functionals give a crystal no moments and a gap of over 0.15 eV, and r²SCAN shows that the coarser mesh displaces its structure, that is corrected in the same way.", "caveats": ["Elemental Ni's magnetic order and energy are in doubt, since its d orbitals have several states. In our tests in HSE06, a ferromagnet of lower symmetry lay 0.05 eV per atom below the cubic one that was compared.", "In a magnetic alloy or element, r²SCANh has several states of the d orbitals, and one of lower symmetry may lie below this one. In our tests in HSE06 one did in four of eight such metals, by 0.04 to 0.21 eV per atom."]}, "notes": ["In a magnetic alloy or element, r²SCANh has several states of the d orbitals, and one of lower symmetry may lie below this one. In our tests in HSE06 one did in four of eight such metals, by 0.04 to 0.21 eV per atom.", "r²SCANh began from r²SCAN's result, and ran on a coarser k-mesh. Its energy is corrected to the usual mesh by the change that r²SCAN shows between the two, which in a metal leaves it uncertain by 5 to 20 meV per atom.", "Elemental Ni's magnetic order and energy are in doubt, since its d orbitals have several states. In our tests in HSE06, a ferromagnet of lower symmetry lay 0.05 eV per atom below the cubic one that was compared."], "structure": {"cell": {"a": 3.52}, "sites": [["Ni", "3c", 0, 0.5, 0.5], ["Al", "1a", 0, 0, 0]], "relaxed_in": "r²SCANh", "starting_structure": "a calculated one from the Materials Project", "before_relaxation": {"space_group": "Pm-3m", "cell": {"a": 3.523}, "sites": [["Ni", "3c", 0, 0.5, 0.5], ["Al", "1a", 0, 0, 0]]}}, "values": {"volume_Å3_per_atom": 10.9, "density_g_per_cm3": 7.73, "formation_energy_eV_per_atom": -0.448, "band_gap_eV": 0.0, "magnetic_order": "ferromagnetic", "net_spin_moment_μB_per_formula_unit": 1.04, "largest_atomic_spin_moment_μB": 0.46}, "notes_on_the_results": {"notes": ["Relaxed Ni₃Al: space group Pm-3m, 4 atoms in the primitive cell, 10.90 Å³ per atom, 7.73 g/cm³", "Neighbours: Ni has 8 Ni at 2.49 Å and 4 Al at 2.49 Å [cuboctahedron]. Al has 12 Ni at 2.49 Å [cuboctahedron]. The shortest Al–Al distance is 3.52 Å.", "Formation energy: −0.448 eV per atom, from ferromagnetic fcc Ni (space group Fm-3m) and fcc Al (space group Fm-3m).", "Magnetism: ferromagnetic, with a net moment of 1.04 μB per formula unit (μ₀M = 0.279 T). The moments within atomic spheres, whose radii are about 0.4 of each atom's shortest bond and so grow with it, are Ni 0.46, Al −0.06 μB. This order is the lowest that a search in r²SCAN found from eight collinear starts. In r²SCAN itself, the state without moments lies 27 meV per Ni above parallel spins.", "r²SCAN had relaxed the crystal to 10.96 Å³ per atom.", "Band gap (r²SCANh): none, so it is a metal."]}, "run_times": {"this_calculation": ["r²SCAN single point, 14 runs: from 3 s (4 atoms, 500 k-points, spin-polarised) to 2.6 min (8 atoms, 432 k-points, spin-polarised, light settings) on 4 vCPUs, summing to 6.6 min.", "r²SCAN single point (16 atoms, 256 k-points, spin-polarised, light settings): 8 s on 16 vCPUs (Intel Xeon).", "r²SCAN relaxation, 2 runs (4 atoms, 4 steps): 14 s (864 k-points, spin-polarised) and 21 s (4,394 k-points) on 4 vCPUs (Intel Xeon).", "r²SCAN relaxation (4 atoms, 4,394 k-points, spin-polarised, 3 steps): 27 s on 16 vCPUs (Intel Xeon).", "r²SCANh single point, 3 runs (4 atoms, 500 k-points): from 20 s to 63 s (spin-polarised) on 16 vCPUs (Intel Xeon), summing to 2.0 min.", "r²SCANh relaxation (4 atoms, 500 k-points, spin-polarised, 4 steps): 77 s on 16 vCPUs (AMD EPYC).", "Together these used 91 vCPU-minutes."]}}